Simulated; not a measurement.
{"formula": "ScIn(AsO4)2", "space_group": "I-4m2", "property": "electronic permittivity and Born charges", "method": {"name": "HSE06 perturbation theory, with the ions held, on the structure from r²SCAN", "program": "dft", "known_error": "In our tests of HSE06 on 19 crystals without moments, the electronic permittivity was typically 2% from the measured one, and at worst 35% too low."}, "notes": ["The indices and the reflectance, at normal incidence, hold well below the gap and above the vibrations, and the polarisability is by Clausius and Mossotti's relation. A single permittivity is a mean over directions, and the single index and the reflectance follow from the mean electronic permittivity. The principal indices are listed lowest first, and the birefringence is their spread.", "Tensors have x along a and y in the plane of a and b, and a Born tensor is that of the atom at its site's listed position, with a row for each direction of the field. An element's sites are numbered in the structure's order.", "The structure's stability wasn't tested in HSE06.", "The remaining notes are on the crystal's structure and ground state.", "The gap in r²SCAN is typically 20 to 30% too narrow, by our tests."], "values": {"electronic_permittivity": 3.55, "refractive_index": 1.88, "principal_refractive_indices": [1.838, 1.838, 1.97], "birefringence": 0.132, "reflectance_below_the_gap": 0.094, "electronic_polarisability_Å3_per_formula_unit": 15.5, "electronic_permittivity_tensor": [[3.38, 0, 0], [0, 3.38, 0], [0, 0, 3.88]], "born_charges_e": [{"site": "Sc", "mean": 4.1, "tensor": [[4.02, 0, 0], [0, 4.02, 0], [0, 0, 4.27]]}, {"site": "In", "mean": 3.87, "tensor": [[3.8, 0, 0], [0, 3.8, 0], [0, 0, 4.02]]}, {"site": "As1", "mean": 3.58, "tensor": [[3.25, 0, 0], [0, 3.25, 0], [0, 0, 4.24]]}, {"site": "As2", "mean": 3.73, "tensor": [[3.49, 0, 0], [0, 3.49, 0], [0, 0, 4.19]]}, {"site": "O1", "mean": -1.88, "tensor": [[-2.39, 0, -0.48], [0, -1.1, 0], [-0.26, 0, -2.17]]}, {"site": "O2", "mean": -1.94, "tensor": [[-2.67, 0, -0.58], [0, -1.13, 0], [-0.49, 0, -2.01]]}]}, "structure": {"cell": {"a": 6.783, "c": 6.158}, "sites": [["Sc", "2a", 0, 0, 0], ["In", "2c", 0, 0.5, 0.25], ["As", "2b", 0, 0, 0.5], ["As", "2d", 0, 0.5, 0.75], ["O", "8i", 0.1831, 0, 0.6855], ["O", "8i", 0.3123, 0, 0.0701]], "relaxed_in": "r²SCAN", "starting_structure": "a calculated one from the Alexandria database"}, "ground_state": {"method": "r²SCAN", "program": "dft", "energy_above_hull_meV_per_atom": 15, "magnetic_order": "none"}, "run_times": {"this_property": ["HSE06 single point (12 atoms, 3×3×3 k-mesh): 11 s on 16 vCPUs (Intel Xeon).", "HSE06 DFPT permittivity and Born charges with their ground state (12 atoms, 3×3×3 k-mesh, further k-points of its own for the field's response): 24 s on 16 vCPUs (AMD EPYC).", "Together these used 9.3 vCPU-minutes."]}}